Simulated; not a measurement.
{"formula": "NiMn(SeO4)2", "space_group": "P-3m1", "property": "band gap and magnetic moments under pressure", "method": {"name": "r²SCAN+U (U = 2.4 eV on Ni and 1.7 eV on Mn), from cells of slightly less and more volume with the shape and atoms relaxed, at 0 K", "program": "dft", "known_error": "In our tests of r²SCAN on nine mostly stiff crystals without moments, the gap's dE/d ln V was on average 1.0 eV from the measured one and its dE/dP 7 meV per GPa, though a soft crystal's error per GPa can be many times that, and those tests say nothing of a magnet's slopes."}, "notes": ["The remaining notes are on the crystal's structure and ground state.", "In our tests on oxides, the gap in r²SCAN with a U missed measured ones by 0.5 eV on average, and was about as often too wide as too narrow.", "r²SCAN+U can choose the wrong magnetic order, or give one to a crystal that really has none."], "caution": "Some of these results are doubtful; see the notes after them.", "values": {"gap_slope_with_pressure_meV_per_GPa": -7.8, "gap_slope_with_log_volume_eV": 0.7, "least_direct_gap_slope_with_log_volume_eV": 0.7, "log_moment_slope_with_log_volume": 0.06, "hydrostatic_bulk_modulus_GPa": 90.3}, "structure": {"cell": {"a": 5.355, "c": 6.209}, "sites": [["Ni", "1a", 0, 0, 0], ["Mn", "1b", 0, 0, 0.5], ["Se", "2d", "1/3", "2/3", 0.3024], ["O", "2d", "1/3", "2/3", 0.5616], ["O", "6i", 0.163, 0.837, 0.2223]], "relaxed_in": "r²SCAN+U (U = 2.4 eV on Ni and 1.7 eV on Mn)", "starting_structure": "a calculated one from the Alexandria database"}, "ground_state": {"method": "r²SCAN+U", "program": "dft", "energy_above_hull_meV_per_atom": 136, "band_gap_eV": 3.0, "magnetic_order": "antiferromagnetic"}, "notes_on_the_results": {"notes": ["With 2% less and more volume (steps of 0.02 in ln V), and the shape and atoms relaxed, in the same magnetic order, the pressure changes by +1.89 and −1.72 GPa, which is a bulk modulus of 90.3 GPa. Each 1% of volume changes a by 0.20% and c by 0.61%.", "The r²SCAN+U gap changes by −15 meV when squeezed and by +13 meV when stretched, so dE/d ln V is 0.70 eV and dE/dP is −7.8 meV per GPa.", "The gap stays direct, so the least direct gap has nearly the same slope.", "The integral of the spin density's size, which is 0.58 μB per atom, changes by −0.12% when squeezed and by +0.12% when stretched, so d ln m/d ln V is 0.06.", "A slope of under 1 eV in the volume is within the method's error, so even its sign is unsure."]}, "run_times": {"this_property": ["r²SCAN+U relaxation in a fixed cell, 7 runs (24 atoms, 120 k-points, spin-polarised): from 17 s (1 step) to 89 s (7 steps) on 16 vCPUs, summing to 6.4 min.", "r²SCAN+U single point with band energies, 3 runs (24 atoms, 120 k-points, bands at 58 k-points, spin-polarised): 15 to 22 s each on 16 vCPUs (AMD EPYC), summing to 56 s.", "Together these used 1.9 vCPU-hours."]}}